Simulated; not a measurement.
{"formula": "WPd6Al", "space_group": "P4/mmm", "property": "magnetocrystalline anisotropy and orbital moments", "method": {"name": "r²SCAN with spin–orbit coupling, in the projected form, by second variation, summed by tetrahedra", "program": "dft", "known_error": "On 20 ferromagnetic metals in our tests, given their measured structures and orders, it had the measured easy direction for 16 and the anisotropy constant within a factor of two for 10, but another order can reverse its sign. r²SCAN has no unique form for spins that can tilt. On 60 random magnets with small cells, in the DFT code but with smearing, older PAW data and coarser k-meshes, the spin–orbit part in its multicollinear form, which we trust less, differed from the projected form's by a median of 21%, and had the other sign for 6. In the projected form, second variation came within 10% of self-consistent runs for 56 of the 58 of those that had both."}, "notes": ["With so heavy an element, second variation can be a third off a self-consistent result.", "The anisotropy is for 0 K, and includes the dipolar energy. We haven't tested the orbital moments against measurements.", "An element's sites are numbered as they come in the structure."], "caution": "The crystal's structure or ground state is in some doubt; see the notes after the results.", "structure": {"cell": {"a": 3.881, "c": 7.803}, "sites": [["W", "1a", 0, 0, 0], ["Pd", "1c", 0.5, 0.5, 0], ["Pd", "1d", 0.5, 0.5, 0.5], ["Pd", "4i", 0, 0.5, 0.2461], ["Al", "1b", 0, 0, 0.5]], "relaxed_in": "r²SCAN", "starting_structure": "a calculated one from the Alexandria database"}, "values": {"anisotropy_constant_MJ_per_m3": -2.55, "anisotropy_energy_meV_per_magnetic_atom": -1.9, "easy_plane_at_right_angles_to": "c", "direction_is_clear_of_the_k_point_error": true, "spin_magnetisation_T": 0.06, "orbital_moments_μB": {"spins along c": {"W": -0.066, "Pd2": -0.003, "Pd3": 0.002}, "spins along a": {"W": -0.107, "Pd2": -0.004, "Pd3": 0.007}}}, "ground_state": {"method": "r²SCAN", "program": "dft", "energy_above_hull_meV_per_atom": 73, "magnetic_order": "ferromagnetic", "kind_of_order_is_decided_in_this_method": false}, "notes_on_the_results": {"notes": ["Spin–orbit coupling is added to the collinear state by second variation. In r²SCAN the spin moments within atomic spheres are W 0.40 μB.", "The spins lie in the plane at right angles to c. Along c they cost 1.87 meV per magnetic atom more, so K = −2.55 MJ/m³, to within about 0.24 from the k-points and how they are summed.", "In meV per magnetic atom, the energy along a less that along c is made of −1.78 from spin–orbit coupling in second variation with smearing, −0.09 from removing the smearing and +0.00 from the dipolar fields between the atoms (without a sample's shape). Half the change in each element's spin–orbit energy is W −1.90, Pd +0.31, Al +0.00. That splits what two elements cause together equally between them, and would add up to the first part if second order were exact.", "Orbital moments are means over a site's atoms, projected on orthogonalised (Löwdin) atomic orbitals, in second variation, and positive where parallel to the atom's spin.", "The anisotropy field 2|K|/M would be 108.8 T, but no field, magnetic hardness or energy product is given as a value where μ₀M is under 0.2 T.", "The dipolar part is summed over the spin density of the run without spin–orbit coupling. It leaves out each atom's field on itself, taking an atom to be all the points that lie nearest to it.", "In its projected form, r²SCAN sees the spin density only along the direction that is being tested, so a tilt of the spins away from that direction has no exchange field.", "The finest k-mesh has 3,456 points. The directions' energies are summed on it by tetrahedra, which have no smearing but converge more slowly with the k-mesh. The density, the spin and orbital moments and the elements' shares have a Gaussian smearing of 0.1 eV. The PAW data and the cutoff, of 429 eV, are the defaults of the DFT code.", "The remaining notes are on the crystal's structure and ground state.", "The magnetic order is undecided, since the lowest states are too close to rank with confidence. DFT often gives a metal weak moments that the real one lacks, so this one's may not be real.", "The moments vanish in a run with spin–orbit coupling, so the magnetic order that is given may exist only without it."]}, "run_times": {"this_property": ["r²SCAN single point (8 atoms, 432 k-points, spin-polarised): 25 s on 4 vCPUs (Intel Xeon).", "NumPy and SciPy, dipolar sum over the spin density: 3 s on 4 vCPUs (Intel Xeon).", "r²SCAN single point with force-theorem magnetic anisotropy, continued from the converged state (8 atoms, 432 k-points, 3,456-point k-mesh for the non-self-consistent bands, spin-polarised): 2.7 min on 4 vCPUs (Intel Xeon).", "Together these used 13 vCPU-minutes."]}}